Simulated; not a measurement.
{"formula": "HgZnSe2", "space_group": "Pna2_1", "property": "Bader charges", "method": {"name": "r²SCAN+rVV10, with Bader's analysis of the density", "program": "our DFT code", "known_error": "In our tests on over 100 crystals, our DFT code's and VASP's mean charges of an element differed by 0.01 e in the median, and by about 0.3 e at most, in perchlorates, where our DFT code's match a calculation with all the electrons."}, "notes": ["A Bader charge is not an oxidation state: in a salt it's usually smaller, and in an alloy it also counts how the atoms share the space.", "Our own script averages the atoms' charges, and gives any maximum of the density on a bond between two like atoms of a non-metal or metalloid to those atoms.", "The values leave out spin–orbit coupling.", "The remaining notes are on the crystal's structure and ground state.", "Without spin–orbit coupling, a narrow gap in r²SCAN+rVV10 of a compound of Sb, Te, Hg or Tl can be too wide as well as too narrow."], "structure": {"cell": {"a": 7.162, "b": 8.323, "c": 6.83}, "sites": [["Hg", "4a", 0.0875, 0.1241, 0], ["Zn", "4a", 0.0788, 0.6255, 0.0027], ["Se", "4a", 0.0678, 0.6113, 0.6452], ["Se", "4a", 0.0963, 0.1387, 0.6113]], "relaxed_in": "r²SCAN+rVV10", "starting_structure": "a calculated one from the Alexandria database"}, "values": {"mean_charges_e": {"Hg": 0.44, "Zn": 0.83, "Se": -0.64}, "mean_basin_volumes_Å3": {"Hg": 26.3, "Zn": 14.7, "Se": 30.4}}, "ground_state": {"method": "r²SCAN+rVV10", "program": "our DFT code", "energy_above_hull_meV_per_atom": 20, "magnetic_order": "none"}, "run_times": {"this_property": ["Our DFT code, r²SCAN+rVV10 single point with Bader charges (16 atoms, 96 k-points): 23 s on 16 vCPUs (AMD EPYC)."]}}